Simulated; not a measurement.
{"formula": "Tl2BiInI6", "space_group": "R3", "property": "electric field gradients and quadrupole couplings", "method": {"name": "r²SCAN+rVV10", "program": "dft", "known_error": "In our tests on 74 crystals, 83 quadrupole couplings of various elements lay typically 10% from the measured ones, and within 25% four times in five, though small ones can be far off."}, "notes": ["The gradients are for atoms at rest. Vzz is the tensor's principal value of largest size. A coupling is the size of eQVzz/h, for the isotope's tabulated quadrupole moment Q (Stone, IAEA, INDC(NDS)-0833, 2021, and for Bi arXiv:2503.19488). A site's number counts its element's sites in the structure's order. The gradients are calculated with harder PAW data than usual, which can change the gradients at elements other than Bi by about a tenth.", "Spin–orbit coupling is left out, which can move the gradients at and beside Tl, Bi, In and I. In our tests it moved some heavy elements' by next to nothing, and Bi's in Bi₂Se₃ by over half.", "The remaining notes are on the crystal's structure and ground state.", "The ground state's two gaps alone don't show whether spin–orbit coupling has inverted the bands.", "Without spin–orbit coupling, the gap in r²SCAN+rVV10 of a compound of Pb, Bi or Po can be far wider than the real one, as it is in PbTe and Bi₂Te₃.", "With spin–orbit coupling a gap in r²SCAN+rVV10 is usually too narrow, unless the bands are inverted, so it needn't be nearer the real one than the gap without."], "structure": {"cell": {"a": 8.502, "c": 21.591}, "sites": [["Tl", "3a", 0, 0, 0], ["Tl", "3a", 0, 0, 0.4901], ["Bi", "3a", 0, 0, 0.6943], ["In", "3a", 0, 0, 0.1987], ["I", "9b", 0.0093, 0.3979, 0.4409], ["I", "9b", 0.0632, 0.704, 0.2748]], "relaxed_in": "r²SCAN+rVV10", "starting_structure": "a calculated one from the Alexandria database"}, "values": {"sites": {"Tl1": {"Vzz_1e21_V_per_m2": 3.42, "asymmetry": 0.0}, "Tl2": {"Vzz_1e21_V_per_m2": 2.62, "asymmetry": 0.0}, "Bi": {"Vzz_1e21_V_per_m2": 0.79, "asymmetry": 0.0, "Vzz_axis": "along c", "isotope": "209Bi", "quadrupole_coupling_size_MHz": 8.03, "highest_NQR_line_MHz": 1.34}, "In": {"Vzz_1e21_V_per_m2": 0.82, "asymmetry": 0.0, "isotope": "115In", "quadrupole_coupling_size_MHz": 15.3, "highest_NQR_line_MHz": 2.56}, "I1": {"Vzz_1e21_V_per_m2": 36.8, "asymmetry": 0.28, "isotope": "127I", "quadrupole_coupling_size_MHz": 613, "highest_NQR_line_MHz": 181}, "I2": {"Vzz_1e21_V_per_m2": 34.9, "asymmetry": 0.29, "isotope": "127I", "quadrupole_coupling_size_MHz": 580, "highest_NQR_line_MHz": 171}}}, "ground_state": {"method": "r²SCAN+rVV10", "program": "dft", "energy_above_hull_meV_per_atom": 63, "magnetic_order": "none"}, "notes_on_the_results": {"notes": ["By Löwdin's projections, Bi's p orbital along the axis of Vzz holds 0.77 electrons, and the two across it 0.78 each on average. These counts move charge from anions to cations, so they compare only between sites with like neighbours, and to about 0.03 electron. In our tests an imbalance of under 0.2 electron followed the gradient poorly."]}, "run_times": {"this_property": ["r²SCAN+rVV10 single point with electric field gradients (10 atoms, 98 k-points, 800 eV cutoff): 1.8 min on 4 vCPUs (Intel Xeon).", "r²SCAN+rVV10 single point (10 atoms, 98 k-points): 98 s on 4 vCPUs (Intel Xeon).", "Together these used 14 vCPU-minutes."]}}